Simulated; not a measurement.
{"formula": "La2CrSbO7", "space_group": "Imma", "property": "Bader charges", "method": {"name": "r²SCAN+U (U = 1 eV on Cr), with Bader's analysis of the density", "program": "our DFT code", "known_error": "In our tests on over 100 crystals, our DFT code's and VASP's mean charges of an element differed by 0.01 e in the median, and by about 0.3 e at most, in perchlorates, where our DFT code's match a calculation with all the electrons."}, "notes": ["Sites are numbered by element in the order of the structure's list, and are given only where an element's atoms differ by 0.05 e or more.", "A Bader charge is not an oxidation state: in a salt it's usually smaller, and in an alloy it also counts how the atoms share the space.", "Our own script averages the atoms' charges, and gives any maximum of the density on a bond between two like atoms of a non-metal or metalloid to those atoms.", "The values leave out spin–orbit coupling.", "The remaining notes are on the crystal's structure and ground state.", "In our tests on oxides, the gap in r²SCAN with a U missed measured ones by 0.5 eV on average, and was about as often too wide as too narrow.", "r²SCAN+U can choose the wrong magnetic order, or give one to a crystal that really has none."], "caution": "The crystal's structure or ground state is in some doubt; see the notes after the results.", "structure": {"cell": {"a": 7.464, "b": 7.478, "c": 10.488}, "sites": [["La", "4a", 0, 0, 0], ["La", "4c", 0.25, 0.25, 0.25], ["Cr", "4d", 0.25, 0.25, 0.75], ["Sb", "4b", 0, 0, 0.5], ["O", "4e", 0, 0.25, 0.1276], ["O", "4e", 0, 0.25, 0.4263], ["O", "4e", 0, 0.25, 0.8315], ["O", "16j", 0.1956, 0.0454, 0.6248]], "relaxed_in": "r²SCAN+U (U = 1 eV on Cr)", "starting_structure": "a guess, made by putting other elements into another crystal's structure, and relaxing or resizing it with learned potentials"}, "values": {"mean_charges_e": {"La": 2.16, "Cr": 1.91, "Sb": 3.04, "O": -1.32}, "charges_of_unlike_sites_e": {"O1": -1.36, "O2": -1.34, "O3": -1.3, "O4": -1.32}, "mean_basin_volumes_Å3": {"La": 17.7, "Cr": 8.4, "Sb": 9.2, "O": 13.3}}, "ground_state": {"method": "r²SCAN+U", "program": "our DFT code", "energy_above_hull_meV_per_atom": 30, "magnetic_order": "ferromagnetic", "kind_of_order_is_decided_in_this_method": false}, "notes_on_the_results": {"notes": ["The remaining notes are on the crystal's structure and ground state.", "The magnetic order is undecided, since the lowest states are too close to rank with confidence.", "The gap depends on the order: in r²SCAN+U and on the same k-points, another state, with opposed spins and no net moment, has a gap that is 0.15 eV wider."]}, "run_times": {"this_property": ["Our DFT code, r²SCAN+U single point with Bader charges (22 atoms, 128 k-points, spin-polarised): 39 s on 16 vCPUs (AMD EPYC)."]}}